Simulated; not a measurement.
{"material": "Im-3m Ta(110) on Im-3m Li(110)", "family": "joints between two conductors", "design": {"substrate": "Li", "film": "Ta", "fit": 1}, "method": "One abrupt interface between two stoichiometric slabs in vacuum, at 0 K, with the film strained to the substrate. Indices are on the axes of each space group's standard setting. Each crystal was relaxed beforehand in r²SCAN+rVV10 in VASP. The learned potential PET-MAD ranked its faces and endings, and with D3 chose the arrangement, and but for magnetic metals and some other magnets set the film's thinning and inner displacements and each slab's far face, which DFT holds as they are. r²SCAN+rVV10 in our DFT code (PAW, 480 eV, dipole correction) relaxed up to 6 Å on each side of the interface, and the same atoms of each slab alone, for up to three pairs of endings. The values are those of the pair with the highest work of separation less the cost of its two cuts, which is the potential's less what the bare slabs gain in DFT.", "check_against_measurements": {"summary": "The works were compared with published values for 30 pairs. The 6 pairs of solid elements, whose values rest on estimated surface energies, were 0.27 J/m² off (root mean square), but the 24 of a metal on a carbide, nitride or boride, mostly measured as liquid drops and then raised by 28% (the median by which the solid metals' calculated surface energies exceed their liquids' measured surface tensions), were 1.3 J/m² too high on average, and their differences hardly beat predicting none (1.15 against 1.26 J/m²). The work functions of 41 faces, nearly all of elements, were 0.31 eV off, and 0.11 eV too low on average. Works between other compounds, and the distance, are unchecked. About a fifth of the library was added after this comparison: most of its magnets, ordered alloys and semimetals, every crystal of over 24 atoms, and those with Pr, Nd or a noble gas.", "properties": {"work of separation": {"bar": "missed, with an error in a change of 1.18 J/m², against a bar of 0.45 and 1.44 for predicting no change", "least_change_taken_as_resolved": "1.45 J/m²"}, "contact potential": {"bar": "missed, with an error in a change of 0.41 eV, against a bar of 0.30 and 0.82 for predicting no change", "least_change_taken_as_resolved": "0.45 eV"}}}, "warnings": ["Nothing tests how far the two crystals would react in time, or whether this interface could be grown. Other faces, endings or oxygen contents can give very different values."], "substrate": {"formula": "Li", "space_group": "Im-3m", "lattice_lengths_A": [3.474, 3.474, 3.474], "face": "(110)", "cells_in_the_ending": 1, "outer_planes_before_relaxing": "Li, Li at 2.5 Å", "bare_work_function_eV": 3.24}, "film": {"formula": "Ta", "space_group": "Im-3m", "lattice_lengths_A": [3.294, 3.294, 3.294], "face": "(110)", "cells_in_the_ending": 1, "outer_planes_before_relaxing": "Ta, Ta at 2.3 Å", "note": "The lattice lengths are the unstrained crystal's, and the bare levels the strained film's.", "bare_work_function_eV": 4.99}, "fit": "9 cells of Ta(110) on 8 of Li(110), with [1-11] along [1-12], in 68.3 Å² and 85 atoms; the film is strained by −0.6% and −0.6% in the plane and +0.7% along its normal", "values": {"work_of_separation_J_per_m2": 2.04, "shortest_distance_across_A": 2.84, "contact_potential_eV": 1.74}, "standard_errors": {}, "definitions": {"work_of_separation_J_per_m2": "The energy to part the interface into two relaxed slabs, with the film still strained.", "shortest_distance_across_A": "The shortest distance between an atom of the substrate and one of the film.", "contact_potential_eV": "The film's work function less the substrate's, on the bare faces that join."}, "search": ["the learned potential PET-MAD, with D3's dispersion, relaxed 32 placings, and has a work of separation of 2.11 J/m² for this one"], "other_endings": [], "bonding": "shortest distance across 2.84 Å (Ta–Li, the film's atom first); contacts within 1.17 times their covalent radii and 0.7 Å of both atoms' shortest: Ta–Li 35.2 per nm² at 2.84–3.35 Å", "structure": {"cell_A": [[0.0, 8.509, 0.0], [-8.023, -2.836, 0.0], [0.0, 0.0, 34.56]], "symbols": "Li Li Li Li Li Li Li Li Li Li Li Li Li Li Li Li Li Li Li Li Li Li Li Li Li Li Li Li Li Li Li Li Li Li Li Li Li Li Li Li Ta Ta Ta Ta Ta Ta Ta Ta Ta Ta Ta Ta Ta Ta Ta Ta Ta Ta Ta Ta Ta Ta Ta Ta Ta Ta Ta Ta Ta Ta Ta Ta Ta Ta Ta Ta Ta Ta Ta Ta Ta Ta Ta Ta Ta", "substrate_atoms": 40, "positions_from_the_learned_potential_A": [[-6.03, 0.02, 6.59], [-5.01, 1.42, 8.95], [-6.02, -0.0, 11.37], [-4.89, 1.37, 13.82], [-5.67, -0.81, 16.35], [-7.03, 2.85, 6.59], [-6.01, 4.26, 8.95], [-7.02, 2.84, 11.37], [-5.99, 4.17, 13.7], [-6.18, 2.13, 16.3], [-3.02, 0.02, 6.59], [-2.0, 1.42, 8.95], [-3.01, -0.0, 11.37], [-1.89, 1.42, 13.83], [-3.08, 0.65, 16.35], [-4.02, 2.85, 6.59], [-3.0, 4.26, 8.95], [-4.01, 2.84, 11.37], [-2.98, 4.24, 13.69], [-3.16, 3.43, 16.33], [-5.02, 5.69, 6.59], [-4.01, -1.42, 8.95], [-5.01, 5.67, 11.37], [-3.99, 7.03, 13.83], [-5.54, 4.92, 16.32], [-0.01, 0.02, 6.59], [-7.01, -1.42, 8.95], [0.0, 0.0, 11.37], [-6.99, -1.48, 13.82], [-0.27, 8.3, 16.33], [-1.01, 2.85, 6.59], [-8.02, 1.42, 8.95], [-1.0, 2.84, 11.37], [-7.99, 1.44, 13.85], [-0.43, 2.81, 16.34], [-2.01, 5.69, 6.59], [-1.0, 7.09, 8.95], [-2.01, 5.67, 11.37], [-0.97, 7.05, 13.78], [-2.57, 6.22, 16.31], [-4.36, 2.72, 27.97], [-3.02, 3.67, 25.75], [-4.36, 2.72, 23.37], [-3.02, 3.68, 20.99], [-4.42, 2.72, 18.72], [-4.36, 5.56, 27.97], [-3.02, 6.51, 25.75], [-4.36, 5.56, 23.37], [-3.02, 6.5, 21.01], [-4.31, 5.56, 18.73], [-4.36, -0.11, 27.97], [-3.02, 0.83, 25.75], [-4.36, -0.11, 23.37], [-3.02, 0.84, 21.01], [-4.37, -0.12, 18.77], [-1.68, 4.61, 27.97], [-0.35, 5.56, 25.75], [-1.68, 4.62, 23.37], [-0.35, 5.57, 21.0], [-1.63, 4.63, 18.68], [-1.68, 7.45, 27.97], [-0.35, -0.11, 25.75], [-1.68, 7.45, 23.37], [-0.34, -0.11, 21.01], [-1.7, 7.47, 18.76], [-1.68, 1.78, 27.97], [-0.35, 2.72, 25.75], [-1.68, 1.78, 23.37], [-0.36, 2.73, 21.01], [-1.7, 1.8, 18.73], [-7.03, 0.83, 27.97], [-5.7, 1.78, 25.75], [-7.03, 0.83, 23.37], [-5.7, 1.79, 21.01], [-7.02, 0.83, 18.75], [-7.03, 3.67, 27.97], [-5.7, 4.62, 25.75], [-7.03, 3.67, 23.37], [-5.7, 4.62, 20.99], [-7.08, 3.68, 18.68], [-7.03, -2.01, 27.97], [-5.7, -1.06, 25.75], [-7.03, -2.0, 23.37], [-5.7, -1.05, 21.01], [-7.02, -2.0, 18.72]], "relaxed_positions_A": [[-6.03, 0.02, 6.59], [-5.01, 1.42, 8.95], [-6.02, 0.0, 11.37], [-4.92, 1.38, 13.79], [-5.71, -0.7, 16.3], [-7.03, 2.85, 6.59], [-6.01, 4.26, 8.95], [-7.02, 2.84, 11.37], [-6.0, 4.2, 13.66], [-6.32, 2.25, 16.25], [-3.02, 0.02, 6.59], [-2.0, 1.42, 8.95], [-3.01, 0.0, 11.37], [-1.91, 1.43, 13.75], [-3.03, 0.5, 16.28], [-4.02, 2.85, 6.59], [-3.0, 4.26, 8.95], [-4.01, 2.84, 11.37], [-3.0, 4.25, 13.65], [-3.28, 3.27, 16.25], [-5.02, 5.69, 6.59], [-4.01, -1.42, 8.95], [-5.01, 5.67, 11.37], [-3.99, 7.03, 13.79], [-5.43, 5.05, 16.25], [-0.01, 0.02, 6.59], [-7.01, -1.42, 8.95], [0.0, 0.0, 11.37], [-6.99, -1.46, 13.76], [-0.2, 8.29, 16.26], [-1.01, 2.85, 6.59], [-8.02, 1.42, 8.95], [-1.0, 2.84, 11.37], [-8.02, 1.44, 13.76], [-0.5, 2.82, 16.27], [-2.01, 5.69, 6.59], [-1.0, 7.09, 8.95], [-2.01, 5.67, 11.37], [-0.98, 7.08, 13.7], [-2.43, 6.07, 16.24], [-4.37, 2.73, 28.01], [-3.03, 3.68, 25.78], [-4.37, 2.74, 23.41], [-3.04, 3.68, 21.1], [-4.4, 2.73, 18.81], [-4.37, 5.57, 28.01], [-3.03, 6.52, 25.78], [-4.37, 5.57, 23.41], [-3.02, 6.51, 21.11], [-4.33, 5.57, 18.81], [-4.37, -0.1, 28.01], [-3.03, 0.85, 25.78], [-4.37, -0.1, 23.41], [-3.03, 0.84, 21.11], [-4.36, -0.1, 18.84], [-1.69, 4.62, 28.01], [-0.36, 5.57, 25.78], [-1.69, 4.63, 23.41], [-0.35, 5.57, 21.1], [-1.7, 4.57, 18.78], [-1.69, 7.46, 28.01], [-0.36, -0.1, 25.78], [-1.69, 7.46, 23.41], [-0.34, -0.1, 21.11], [-1.67, 7.45, 18.83], [-1.69, 1.79, 28.01], [-0.36, 2.74, 25.78], [-1.69, 1.79, 23.41], [-0.37, 2.73, 21.11], [-1.71, 1.76, 18.79], [-7.04, 0.84, 28.01], [-5.7, 1.79, 25.78], [-7.04, 0.85, 23.41], [-5.71, 1.8, 21.11], [-7.06, 0.85, 18.83], [-7.04, 3.68, 28.01], [-5.7, 4.63, 25.78], [-7.04, 3.68, 23.41], [-5.7, 4.63, 21.11], [-7.03, 3.73, 18.79], [-7.04, -1.99, 28.01], [-5.7, -1.05, 25.78], [-7.04, -1.99, 23.41], [-5.7, -1.05, 21.11], [-7.02, -1.96, 18.79]], "largest_force_eV_per_A": 0.07}, "run_times": ["structure search with the learned potential PET-MAD and D3 (85 atoms): 78 s on 16 vCPUs (Intel Xeon).", "r²SCAN+rVV10 relaxation of a slab in our DFT code, 2 runs (45 to 85 atoms): 69 to 108 s each on 16 vCPUs (AMD EPYC, Intel Xeon).", "r²SCAN+rVV10 single point of a slab in our DFT code, 3 runs (40 to 85 atoms): 18 to 89 s each on 16 vCPUs (Intel Xeon).", "r²SCAN+rVV10 relaxation of a slab in our DFT code (40 atoms): 40 s on 16 vCPUs (Intel Xeon)."]}